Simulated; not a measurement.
{"formula": "CaMgAuAl", "space_group": "Cmc2_1", "property": "electric field gradients and quadrupole couplings", "method": {"name": "r²SCAN", "program": "dft", "known_error": "These runs use's own PAW data, which differ from the ground state's."}, "notes": ["The gradients are for atoms at rest. Vzz is the tensor's principal value of largest size. A coupling is the size of eQVzz/h, for the isotope's tabulated quadrupole moment Q (Stone, IAEA, INDC(NDS)-0833, 2021).", "Spin–orbit coupling is left out, which can move the gradients at and beside Au. In our tests it moved some heavy elements' by next to nothing, and Bi's in Bi₂Se₃ by over half."], "caution": "Some of these results are doubtful; see the notes after them.", "values": {"sites": {"Ca": {"Vzz_1e21_V_per_m2": 2.73, "asymmetry": 0.72, "isotope": "43Ca", "quadrupole_coupling_size_MHz": 2.7, "highest_NQR_line_MHz": 0.547}, "Mg": {"Vzz_1e21_V_per_m2": 1.02, "asymmetry": 0.36, "isotope": "25Mg", "quadrupole_coupling_size_MHz": 4.9, "highest_NQR_line_MHz": 1.43}, "Au": {"Vzz_1e21_V_per_m2": 22.7, "asymmetry": 0.17, "Vzz_axis": "at 79° to its shortest bond (to Al)", "isotope": "197Au", "quadrupole_coupling_size_MHz": 301, "highest_NQR_line_MHz": 151}, "Al": {"Vzz_1e21_V_per_m2": 1.19, "asymmetry": 0.72, "isotope": "27Al", "quadrupole_coupling_size_MHz": 4.22, "highest_NQR_line_MHz": 1.17}}}, "structure": {"cell": {"a": 4.398, "b": 10.447, "c": 7.601}, "sites": [["Ca", "4a", 0, 0.0632, 0], ["Mg", "4a", 0, 0.3539, 0.1845], ["Au", "4a", 0, 0.2208, 0.4891], ["Al", "4a", 0, 0.3424, 0.7961]], "relaxed_in": "r²SCAN", "starting_structure": "a calculated one from the Open Quantum Materials Database"}, "ground_state": {"method": "r²SCAN", "program": "dft", "energy_above_hull_meV_per_atom": 12, "magnetic_order": "none"}, "notes_on_the_results": {"notes": ["By Löwdin's projections in the DFT code, Au's d orbitals hold 9.66 electrons, and dxy + dx²−y² − (dxz + dyz)/2 − dz² is −0.03, with z along the axis of Vzz. These counts move charge from anions to cations, so they compare only between sites with like neighbours, and to about 0.03 electron. A positive imbalance makes Vzz more positive, but uneven p orbitals, which aren't counted, often outweigh it.", "The gradient at Au is less sure than the known error says. Those of linear gold(I) were 11 to 38% too small, and those of square-planar gold(III) up to 1.9 mm/s off, most of all where the measured one is near zero.", "At Ca, Mg and Al, a coarser mesh of k-points may change the gradient by up to a quarter, or by 0.04 × 10²¹ V/m² where it is small."]}, "run_times": {"this_property": ["r²SCAN single point with electric field gradients (8 atoms, 2,240 k-points): 94 s on 4 vCPUs (Intel Xeon).", "r²SCAN single point with electric field gradients on a coarser k-mesh as a check (8 atoms, 1,080 k-points): 1.9 min on 4 vCPUs (Intel Xeon).", "r²SCAN single point (8 atoms, 540 k-points): 34 s on 4 vCPUs (AMD EPYC).", "Together these used 16 vCPU-minutes."]}}